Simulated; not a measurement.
{"formula": "AgBi2CuO2Se2", "space_group": "P-4m2", "property": "lattice thermal conductivity", "of": {"temperature_K": 300}, "method": {"name": "harmonic phonons by finite displacements in r²SCAN", "program": "Our DFT code for the forces and phonopy 4.13 for the interpolation, with our own scripts for the force constants and sums", "known_error": "In our tests of r²SCAN, 11 of 136 crystals with a measured structure had an imaginary mode, and in 7 crystals whose lowest mode was at 20i to 73i cm⁻¹, VASP's lay within 9 cm⁻¹ of it."}, "notes": ["The vibrations are calculated without spin–orbit coupling, which can shift them with such heavy atoms.", "The remaining notes are on the crystal's structure and ground state.", "r²SCAN binds monovalent Cu in oxides too weakly against divalent Cu and the metal, by about 0.1 eV for each Cu atom in our test against measurement. So it makes Cu₂O unstable against CuO and Cu, though the real one is stable.", "The ground state's two gaps alone don't show whether spin–orbit coupling has inverted the bands.", "r²SCAN puts Cu's and Ag's filled d levels too high, so such a compound's gap is typically 0.6 to 1.1 eV too narrow, and can close.", "With spin–orbit coupling a gap in r²SCAN is usually too narrow, unless the bands are inverted, so it needn't be nearer the real one than the gap without."], "caution": "Some of these results are doubtful; see the notes after them.", "structure": {"cell": {"a": 3.949, "c": 9.36}, "sites": [["Ag", "1a", 0, 0, 0], ["Bi", "2g", 0, 0.5, 0.367], ["Cu", "1b", 0.5, 0.5, 0], ["O", "1c", 0.5, 0.5, 0.5], ["O", "1d", 0, 0, 0.5], ["Se", "2g", 0, 0.5, 0.8104]], "relaxed_in": "r²SCAN", "starting_structure": "a calculated one from the Open Quantum Materials Database"}, "values": {"conductivity_W_per_m_K": null}, "ground_state": {"method": "r²SCAN", "program": "our DFT code", "energy_above_hull_meV_per_atom": 27, "magnetic_order": "none"}, "notes_on_the_results": {"notes": ["No conductivity was calculated, since the Boltzmann equation needs every phonon to be real.", "There are imaginary modes at 4 of the 6 wavevectors that were calculated. The lowest calculated mode is 46i cm⁻¹ at Γ. It has 64% of its kinetic energy on Se, 16% on Ag and 15% on Cu, and moves the atoms mostly perpendicular to c. Se moves furthest. So the crystal would distort at 0 K, unless zero-point motion prevents it. Heat can make such a structure stable, which harmonic phonons can't show."]}, "run_times": {"this_property": ["Our DFT code, r²SCAN single point (8 atoms, 512 k-points): 37 s on 4 vCPUs (Intel Xeon).", "Our DFT code, r²SCAN single point, 41 runs: from 20 s (8 atoms, 512 k-points) to 47 s (16 atoms, 256 k-points) on 16 vCPUs (AMD EPYC), summing to 22 min.", "Our DFT code, r²SCAN DFPT permittivity and Born charges with their ground state (8 atoms, 144 k-points, 486-point k-mesh for the density and further k-points of its own for the field's response): 85 s on 16 vCPUs (AMD EPYC).", "phonopy, phonon spectrum and thermal properties from given force constants (8 atoms): 3 s on 4 vCPUs (AMD EPYC).", "phonopy, phonon density of states from given force constants (8 atoms): 2 s on 4 vCPUs (AMD EPYC).", "Together these used 6.2 vCPU-hours."]}}